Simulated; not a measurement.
{"formula": "Ba2CaCeGd2Cu2Ti2O14", "space_group": "P4mm", "property": "Mössbauer parameters", "of": {"nucleus": "155Gd"}, "method": {"name": "r²SCAN", "program": "dft", "known_error": "In our tests its isomer shifts missed 17 measured ones by 0.02 mm/s on average, of a range of 0.7."}, "notes": ["The parameters are for atoms at rest. Velocities are for the γ ray of 86.5 keV. They are calculated without the U, on the structure and in the magnetic order that r²SCAN+U gave. The coupling is eQVzz, for the ground level's tabulated quadrupole moment Q of +1270 mb (Stone, IAEA, INDC(NDS)-0833, 2021). A site's number counts its element's sites in the structure's order.", "The isomer shift is against a source in SmPd₃, from the density at the nucleus by a straight line that is fitted to the measured shifts of 17 sites. Thirteen of those sites are in closely related silicides, and none is in an oxide. In our tests on three metals, Vzz was 0.4 to 1.6 times the measured one.", "Spin–orbit coupling is left out, which can move the gradients at and beside Ce and Gd. In our tests it moved some heavy elements' by next to nothing, and Bi's in Bi₂Se₃ by over half.", "The gradients are those of the magnetic state, whose order, uneven filling of the orbitals or slight distortion can give a site a gradient or an asymmetry that the structure's symmetry forbids.", "The remaining notes are on the crystal's structure and ground state.", "In our tests on ten oxides and oxychlorides of divalent Cu, the gap in r²SCAN with a U missed measured ones by 0.4 eV on average, and was from 1.0 too narrow to 0.4 too wide.", "r²SCAN+U can choose the wrong magnetic order, or give one to a crystal that really has none."], "caution": "Some of these results are doubtful; see the notes after them.", "values": {"sites": {"Gd1": {"isomer_shift_mm_per_s": 0.57, "quadrupole_coupling_mm_per_s": -1.31, "Vzz_1e21_V_per_m2": -2.98, "asymmetry": 0.04, "Vzz_axis": "along c"}, "Gd2": {"isomer_shift_mm_per_s": 0.63, "quadrupole_coupling_mm_per_s": -12.49, "Vzz_1e21_V_per_m2": -28.4, "asymmetry": 0, "Vzz_axis": "along c (towards a neighbouring O)"}}, "mean_isomer_shift_mm_per_s": 0.6}, "structure": {"cell": {"a": 3.882, "c": 20.554}, "sites": [["Ba", "1a", 0, 0, 0], ["Ba", "1b", 0.5, 0.5, 0.487], ["Ca", "1a", 0, 0, 0.8113], ["Ce", "1b", 0.5, 0.5, 0.3037], ["Gd", "1a", 0, 0, 0.1782], ["Gd", "1b", 0.5, 0.5, 0.6853], ["Cu", "1a", 0, 0, 0.391], ["Cu", "1b", 0.5, 0.5, 0.0973], ["Ti", "1a", 0, 0, 0.5989], ["Ti", "1b", 0.5, 0.5, 0.8921], ["O", "1a", 0, 0, 0.5085], ["O", "1a", 0, 0, 0.6989], ["O", "1b", 0.5, 0.5, 0.7873], ["O", "1b", 0.5, 0.5, 0.982], ["O", "2c", 0.5, 0, 0.1075], ["O", "2c", 0.5, 0, 0.2473], ["O", "2c", 0.5, 0, 0.3827], ["O", "2c", 0.5, 0, 0.6078], ["O", "2c", 0.5, 0, 0.8839]], "relaxed_in": "r²SCAN+U (U = 3 eV on Cu and 1.4 eV on Ti)", "starting_structure": "a calculated one from the Materials Project"}, "ground_state": {"method": "r²SCAN+U", "program": "dft", "energy_above_hull_meV_per_atom": 21, "magnetic_order": "antiferromagnetic"}, "notes_on_the_results": {"notes": ["No hyperfine field is given, since in our tests at Eu and Gd its contact part was 3 to 8 times the whole measured field.", "By the DFT code in r²SCAN the crystal is a metal, with moments of up to 6.88 μB, so these values are of another state than the DFT code's in r²SCAN+U.", "The remaining notes are on the crystal's structure and ground state.", "The electrons with a U may settle in several states, and this is the lowest that a search found in this cell."]}, "run_times": {"this_property": ["r²SCAN single point, 2 runs (48 atoms, spin-polarised): 3.2 min (18 k-points) and 32 min (160 k-points) on 16 vCPUs (Intel Xeon).", "r²SCAN single point with electric field gradients, 2 runs (48 atoms, spin-polarised): 11 min (80 k-points) and 32 min (168 k-points) on 16 vCPUs (Intel Xeon).", "Together these used 21 vCPU-hours."]}}